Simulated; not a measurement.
{"formula": "Ca2Pt3Si", "space_group": "R-3m", "property": "plasma frequency and Fermi velocity", "method": {"name": "r²SCAN", "program": "The DFT code and BoltzTraP2 26.3.1", "known_error": "In our tests on 28 metals, its plasma frequencies missed the measured ones by 13% in the median and were mostly too high, most of all in the magnets Fe and FeSn, at 1.7 and 2.6 times the measured."}, "notes": ["BoltzTraP2 interpolated the bands from 580 irreducible k-points. The sums over the Fermi surface are at 300 K, without spin–orbit coupling. The plasma frequency is Drude's, unscreened. All electrons are taken to have one mean free path λ, which isn't calculated. Correlations that make electrons heavier are left out."], "values": {"plasma_frequency_eV": 4.92, "rms_fermi_velocity_1e5_m_per_s": 6.17, "resistivity_times_mean_free_path_1e-16_ohm_m2": 13.7, "lowest_plasma_frequency_eV": 3.99, "highest_plasma_frequency_eV": 6.38, "resistivity_times_mean_free_path_along_best_axis_1e-16_ohm_m2": 8.58, "resistivity_times_mean_free_path_along_worst_axis_1e-16_ohm_m2": 19.4}, "structure": {"cell": {"a": 5.572, "c": 11.991}, "sites": [["Ca", "6c", 0, 0, 0.3747], ["Pt", "9d", 0.5, 0, 0.5], ["Si", "3a", 0, 0, 0]], "relaxed_in": "r²SCAN", "starting_structure": "a calculated one from the Open Quantum Materials Database"}, "ground_state": {"method": "r²SCAN", "program": "dft", "energy_above_hull_meV_per_atom": 5, "magnetic_order": "none"}, "notes_on_the_results": {"notes": ["The plasma frequency is 3.99 eV in the ab plane and 6.38 along c, with a root mean square of 4.92. On their own k-mesh, these sums have 0.44 states per eV and atom at the Fermi level.", "The resistivity times λ is 19.4 × 10⁻¹⁶ Ω m² in the ab plane and 8.58 along c, with a harmonic mean of 13.7."]}, "run_times": {"this_property": ["r²SCAN single point with band energies, 2 runs (6 atoms, 484 k-points): 11 s (bands at 85 k-points) and 26 s (bands at 231 k-points) on 4 vCPUs (AMD EPYC).", "r²SCAN single point with band energies, 3 runs (6 atoms, 484 k-points): from 11 s (bands at 320 k-points) to 15 s (bands at 580 k-points) on 16 vCPUs (AMD EPYC), summing to 39 s.", "BoltzTraP2, band interpolation and Boltzmann transport, 3 runs (6 atoms): from 6 s (4 bands, 85 irreducible k-points) to 11 s (6 bands, 580 irreducible k-points) on 4 vCPUs (AMD EPYC), summing to 25 s.", "Together these used 15 vCPU-minutes."]}}